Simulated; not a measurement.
{"formula": "C14H10N2Se", "space_group": "C2/c", "property": "electric field gradients and quadrupole couplings", "method": {"name": "r²SCAN+rVV10", "program": "dft", "known_error": "In our tests on 74 crystals, 83 quadrupole couplings of various elements lay typically 10% from the measured ones, and within 25% four times in five, though small ones can be far off."}, "notes": ["The gradients are for atoms at rest. Vzz is the tensor's principal value of largest size. A coupling is the size of eQVzz/h, for the isotope's tabulated quadrupole moment Q (Stone, IAEA, INDC(NDS)-0833, 2021). A site's number counts its element's sites in the structure's order.", "Our tests had no ²H, and no ¹⁴N in a molecule. Where water or a CH₃, NH₃ or NH₄ group turns, a measured coupling is an average, and can be far smaller.", "The remaining notes are on the crystal's structure and ground state.", "In a crystal of molecules, the gap in r²SCAN+rVV10 was typically 35 to 45% narrower than by G₀W₀ in our tests."], "caution": "Some of these results are doubtful; see the notes after them.", "values": {"sites": {"C1": {"Vzz_1e21_V_per_m2": -2.36, "asymmetry": 0.13}, "C2": {"Vzz_1e21_V_per_m2": 2.38, "asymmetry": 0.66}, "C3": {"Vzz_1e21_V_per_m2": 2.91, "asymmetry": 0.17}, "C4": {"Vzz_1e21_V_per_m2": 3.13, "asymmetry": 0.16}, "C5": {"Vzz_1e21_V_per_m2": 3.04, "asymmetry": 0.08}, "C6": {"Vzz_1e21_V_per_m2": 2.89, "asymmetry": 0.2}, "C7": {"Vzz_1e21_V_per_m2": 2.93, "asymmetry": 0.17}, "H1": {"Vzz_1e21_V_per_m2": 2.8, "asymmetry": 0.08, "isotope": "2H", "quadrupole_coupling_size_MHz": 0.193, "highest_NQR_line_MHz": 0.149}, "H2": {"Vzz_1e21_V_per_m2": 2.84, "asymmetry": 0.05, "isotope": "2H", "quadrupole_coupling_size_MHz": 0.196, "highest_NQR_line_MHz": 0.15}, "H3": {"Vzz_1e21_V_per_m2": 2.86, "asymmetry": 0.06, "isotope": "2H", "quadrupole_coupling_size_MHz": 0.198, "highest_NQR_line_MHz": 0.151}, "H4": {"Vzz_1e21_V_per_m2": 2.89, "asymmetry": 0.05, "isotope": "2H", "quadrupole_coupling_size_MHz": 0.2, "highest_NQR_line_MHz": 0.152}, "H5": {"Vzz_1e21_V_per_m2": 2.89, "asymmetry": 0.06, "isotope": "2H", "quadrupole_coupling_size_MHz": 0.2, "highest_NQR_line_MHz": 0.153}, "N": {"Vzz_1e21_V_per_m2": -9.12, "asymmetry": 0.38, "Vzz_axis": "at 48° to its shortest bond (to C)", "isotope": "14N", "quadrupole_coupling_size_MHz": 4.51, "highest_NQR_line_MHz": 3.81}, "Se": {"Vzz_1e21_V_per_m2": 28.0, "asymmetry": 0.89}}}, "structure": {"cell": {"a": 26.916, "b": 5.715, "c": 7.145, "beta": 102.81}, "sites": [["C", "8f", 0.0449, 0.1605, 0.3378], ["C", "8f", 0.0978, 0.1998, 0.4359], ["C", "8f", 0.1129, 0.4111, 0.5308], ["C", "8f", 0.1343, 0.0264, 0.4329], ["C", "8f", 0.1633, 0.447, 0.6236], ["C", "8f", 0.1848, 0.0652, 0.5229], ["C", "8f", 0.1995, 0.2744, 0.6193], ["H", "8f", 0.0849, 0.4525, 0.0327], ["H", "8f", 0.1229, 0.1352, 0.8564], ["H", "8f", 0.1741, 0.39, 0.1993], ["H", "8f", 0.213, 0.0683, 0.0157], ["H", "8f", 0.2391, 0.3033, 0.6889], ["N", "8f", 0.0246, 0.0464, 0.7973], ["Se", "4e", 0, 0.408, 0.25]], "relaxed_in": "r²SCAN+rVV10", "starting_structure": "a measured one from the Crystallography Open Database"}, "ground_state": {"method": "r²SCAN+rVV10", "program": "dft", "energy_above_hull_meV_per_atom": 239, "magnetic_order": "none"}, "notes_on_the_results": {"notes": ["By Löwdin's projections, N's p orbital along the axis of Vzz holds 1.55 electrons, and the two across it 1.11 each on average. These counts move charge from anions to cations, so they compare only between sites with like neighbours, and to about 0.03 electron. In our tests such counts followed large changes of a gradient, but not always those of about 10%.", "Where the asymmetry is near 1, Vzz's sign and axis say little."]}, "run_times": {"this_property": ["r²SCAN+rVV10 single point with electric field gradients (54 atoms, 80 k-points): 11 s on 16 vCPUs (AMD EPYC).", "r²SCAN+rVV10 single point (54 atoms, 80 k-points): 19 s on 16 vCPUs (AMD EPYC).", "Together these used 8.0 vCPU-minutes."]}}